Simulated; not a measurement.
{"property": "hyperfine couplings of a paramagnetic defect, as ESR and ENDOR would see them", "host": "monoclinic HfO₂", "formula": "HfO2", "defect": "F on a site of O next to La on a site of Hf", "symbol": "F_O–La_Hf", "charge": 1, "spin_S": "1/2", "lies_on": "site 2 of O's 2 kinds (3 Hf at a mean 2.08 Å in the crystal)", "method": "Every coupling is calculated by DFT, and not measured, in the plane-wave PAW program VASP 6.6.1 (a patched build), with the tensors as in Szász, Hornos, Marsman and Gali (Phys. Rev. B 88, 075202). Each is under its method's name: the screened hybrid HSE06; DD-PBE0, an unscreened hybrid with a share of 1/ε∞ = 0.22 of exact exchange (with ε∞ from r²SCAN in our DFT code); the meta-GGA r²SCAN; or the GGA PBEsol. With less exact exchange a trapped carrier tends to spread further. The cell has 144 sites, on r²SCAN's lattice from our DFT code, with the Γ point alone, a cutoff of 400 eV and the PAW files F, Hf_sv, La_GW and O. The starting structure and the spin came from an earlier search over sites, shapes and spins, in r²SCAN and HSE06 in our DFT code. HSE06 relaxed it at that spin, aiming at forces under 0.05 eV/Å. Each method was then made self-consistent at that one structure and spin, from HSE06's orbitals. The contact term includes VASP's perturbative term for the core's polarisation at F and O, which VASP finds with a GGA's potential in every method. It leaves out the frozen core's polarisation at Hf and La. No quadrupole coupling is given for La and Hf, as the field gradient there depends too much on the PAW file or on spin–orbit coupling. The calculation is scalar-relativistic, with no spin–orbit coupling, and so has no g shift and no orbital term. It has no vibrations either. Nuclear spins, moments and abundances are from EasySpin's table, after Stone (IAEA INDC(NDS)-0658 and 0650).", "lab_check": "For nuclei other than transition-metal guests' own, the method passed its check against 73 measured couplings of 45 centres: HSE06's median error in a coupling's size was 7%, with 65 within 30%. DD-PBE0's was 7%, r²SCAN's 10% and PBEsol's 19%. HSE06's median error in 16 measured quadrupole couplings' sizes was 8%, and 58 of 71 centres had the point group of their source's model. Signs weren't checked, and many of the measured values were read from abstracts or from others' tables. Another 8 measured centres have no finished calculation.", "known_error": "In tests in HSE06 on a few centres, the largest coupling of the atom with the most spin changed by up to 7% in a cell twice as large (5 centres, in SiC, AlN, Si₃N₄ and HfO₂), by up to 3% with a higher cutoff and finer grids (9 centres), and by under 1% when relaxed further (10). In the first two of those tests, weaker couplings changed by up to 11% and 6%. All of those were at the Γ point. For five more centres in smaller cells of InGaZnO₄, In₂O₃ and ZnO, three of them at a mean-value point, the higher cutoff and finer grids changed none by over 4%. In narrower gaps the spin reaches further, and the errors are larger: for Se⁺ in Si, in PBEsol, 512 sites on a mesh changed the nearest Si's coupling by about 20%, and a weaker one by over a factor of two. Each PAW file was tested on a few small radicals or free ions, against all-electron X2C in PySCF in the same functional, with the coupling's operator by our own code. Each isotope below has VASP's error in a for the worst test with s-like spin, and for the worst with pure p or d spin, whose a comes from polarisation alone, where there was such a test. Those errors are percentages of the all-electron HSE06 value, and a positive one lies on the side away from zero. With p or d spin, much of r²SCAN's and PBEsol's difference from HSE06 in a is this error in the core's treatment, so b and the atoms' spins compare the functionals more fairly. The field gradients weren't tested in that way. Quadrupole couplings of B, Zn, Ga, Ge and In may be somewhat off. Searching 61 defects again, with three times the random moves, found a lower state at 7 of their 183 stable charges (4%).", "definitions": "Couplings are for H = S·A·I, with the state's whole spin S, and include the sign of the isotope's magnetic moment. The isotropic part a is the contact term. The axial part b is half of the dipolar principal value of largest size, so an axial tensor has a + 2b along its axis and a − b across it. At g = 2, 28.0 MHz splits a line by 1 mT. Vzz is the electric field gradient's principal value of largest size, and η is |Vxx − Vyy|/|Vzz|. In the methods other than HSE06, b and Vzz are from the principal values whose axes lie nearest to HSE06's. An atom's spin is the net spin, in electrons, of all the space that is nearer to it than to any other atom, so a vacancy's is shared among its neighbours. The parts by angular momentum are those within its PAW sphere, which misses much of a diffuse orbital and can take in some of a neighbour's. Places are in Å from the defect's middle. They and the axes are in the Cartesian frame of the primitive cell below. A small v is a vacancy.", "structure_in_HSE06": {"in_words": "One F lies on a 3-fold site of O, with 2 Hf at 2.08 to 2.23 Å, 1 La at 2.32 Å and 3 O at 2.42 to 2.64 Å. One La lies on a 7-fold site of Hf, with 6 O at 2.28 to 2.43 Å and 1 F at 2.32 Å. Those two atoms are 2.32 Å apart.", "atoms_as_element_x_y_z_spin": ["F 0.59 0.94 -0.35 0.00", "La -0.59 -0.94 0.35 0.02", "Hf 2.39 1.94 -0.06 0.00", "Hf -0.25 1.48 -2.34 0.00", "O -1.46 -2.38 -1.18 0.00", "O -1.87 -2.44 1.62 0.00", "O 1.55 -1.82 0.73 0.48", "O 0.17 -0.07 2.40 0.01", "O -2.28 0.40 1.42 0.01", "O 1.52 2.50 -1.95 0.00", "O -1.76 0.34 -1.35 0.01", "O 1.08 3.33 0.65 0.00", "O 0.92 -0.10 -2.90 0.00", "O -1.29 2.95 -1.06 0.00", "O 2.90 0.44 1.37 0.00", "O 3.30 0.30 -1.26 0.00", "O 3.40 -2.24 1.61 0.45"]}, "spin_on_all_atoms_by_element": {"HSE06": {"F": 0.0, "Hf": -0.03, "La": 0.02, "O": 1.0}, "DD-PBE0": {"F": 0.0, "Hf": -0.03, "La": 0.03, "O": 1.0}, "r²SCAN": {"F": 0.0, "Hf": -0.03, "La": 0.03, "O": 1.0}, "PBEsol": {"F": 0.0, "Hf": -0.02, "La": 0.03, "O": 0.99}}, "isotopes": {"¹³⁹La": {"I": "7/2", "γ/2π_MHz/T": 6.061, "Q_barn": 0.2, "natural_abundance_percent": 99.91, "tests_on_radicals": {"with pure d spin": "none", "with s-like spin": {"all_electron_a_in_HSE06_MHz": 2920, "VASP's_error_percent": {"HSE06": -8, "r²SCAN": -11, "PBEsol": -17}}, "VASP's_error_in_b_in_HSE06_percent": -2}}, "¹⁹F": {"I": "1/2", "γ/2π_MHz/T": 40.078, "natural_abundance_percent": 100.0, "tests_on_radicals": {"with s-like spin": {"all_electron_a_in_HSE06_MHz": 999, "VASP's_error_percent": {"HSE06": -1, "r²SCAN": 7, "PBEsol": 0}}, "with pure p spin": {"all_electron_a_in_HSE06_MHz": 153, "VASP's_error_percent": {"HSE06": 32, "r²SCAN": 205, "PBEsol": 59}}, "VASP's_error_in_b_in_HSE06_percent": 1}}, "¹⁷O": {"I": "5/2", "γ/2π_MHz/T": -5.774, "Q_barn": -0.0256, "natural_abundance_percent": 0.038, "tests_on_radicals": {"with s-like spin": {"all_electron_a_in_HSE06_MHz": -275, "VASP's_error_percent": {"HSE06": 3, "r²SCAN": 15, "PBEsol": 6}}, "with pure p spin": {"all_electron_a_in_HSE06_MHz": -58.8, "VASP's_error_percent": {"HSE06": 5, "r²SCAN": 69, "PBEsol": 19}}, "VASP's_error_in_b_in_HSE06_percent": 2}}, "¹⁷⁷Hf": {"I": "7/2", "γ/2π_MHz/T": 1.728, "Q_barn": 3.37, "natural_abundance_percent": 18.6, "tests_on_radicals": {"with pure d spin": "none", "with s-like spin": {"all_electron_a_in_HSE06_MHz": 511, "VASP's_error_percent": {"HSE06": 10, "r²SCAN": 10, "PBEsol": 12}}, "VASP's_error_in_b_in_HSE06_percent": -7}}}, "about_the_shells": "No symmetry was imposed on the runs. The approximate point group has those of the crystal's operations that keep the nearby atoms within 0.07 Å (0.2 Å in a flexible network, if its bonds match), and the main spins and their couplings within 15%, in HSE06 or on a mesh if one was run. Spins and tensors are averaged over it, since the supercell and its k-point often have less symmetry than the defect. Where they split like nuclei by more than that, the group found is too low. A shell is the nuclei of one element that lie about as far from the defect's middle and whose principal values match within about 5% of the largest, by symmetry or by chance. Its values are their mean, and its place, neighbours and axis are those of one of them. Only the defect's own atoms, those with the most spin and the most strongly coupled are given, and none that lies nearly as close to the defect's image in the next cell. The values are for one frozen structure, whose spin can be gathered on fewer atoms than ESR finds. A real centre that hops or tunnels between like distortions shows their average, and one on another of the host's sites may differ.", "approximate_point_group": "C1", "shells": [{"nucleus": "¹³⁹La", "count": 1, "role": "the defect's own", "place_Å": "-0.59 -0.94 0.35", "from_the_nearest_atom_with_the_most_spin_Å": 2.35, "neighbours": "6 O at 2.28 to 2.43 Å and 1 F at 2.32 Å", "spin_on_each_atom": {"HSE06": 0.024, "DD-PBE0": 0.025, "r²SCAN": 0.026, "PBEsol": 0.029}, "spin_in_its_sphere_in_HSE06": {"s": 0.003, "p": 0.016, "d": 0.004, "f": 0.003}, "isotropic_a_MHz": {"HSE06": 122, "DD-PBE0": 120, "r²SCAN": 134, "PBEsol": 90.1}, "axial_b_MHz": {"HSE06": 40.6, "DD-PBE0": 41.0, "r²SCAN": 44.4, "PBEsol": 47.3}, "principal_values_in_HSE06_MHz": [203, 81.6, 80.8], "axis_of_b_in_HSE06": "0.87 -0.46 0.16"}, {"nucleus": "¹⁹F", "count": 1, "role": "the defect's own", "place_Å": "0.59 0.94 -0.35", "from_the_nearest_atom_with_the_most_spin_Å": 3.11, "neighbours": "2 Hf at 2.08 to 2.23 Å and 1 La at 2.32 Å", "spin_on_each_atom": {"HSE06": 0.0, "DD-PBE0": 0.0, "r²SCAN": 0.0, "PBEsol": 0.0}, "isotropic_a_MHz": {"HSE06": -0.06, "DD-PBE0": -0.06, "r²SCAN": -0.19, "PBEsol": 0.06}, "core's_part_of_a_in_HSE06_MHz": 0.02, "axial_b_MHz": {"HSE06": 1.32, "DD-PBE0": 1.3, "r²SCAN": 1.06, "PBEsol": 0.98}, "principal_values_in_HSE06_MHz": [2.58, -1.96, -0.81], "axis_of_b_in_HSE06": "-0.18 0.92 -0.35"}, {"nucleus": "¹⁷O", "count": 1, "place_Å": "3.40 -2.24 1.61", "from_the_nearest_atom_with_the_most_spin_Å": 2.09, "neighbours": "1 O at 2.09 Å and 4 Hf at 2.21 to 2.46 Å", "spin_on_each_atom": {"HSE06": 0.452, "DD-PBE0": 0.449, "r²SCAN": 0.425, "PBEsol": 0.39}, "spin_in_its_sphere_in_HSE06": {"s": 0.012, "p": 0.388}, "isotropic_a_MHz": {"HSE06": -73.8, "DD-PBE0": -70.5, "r²SCAN": -91.8, "PBEsol": -51.2}, "core's_part_of_a_in_HSE06_MHz": 63.2, "axial_b_MHz": {"HSE06": -73.7, "DD-PBE0": -73.1, "r²SCAN": -69.2, "PBEsol": -61.4}, "principal_values_in_HSE06_MHz": [-221, -0.6, 0.37], "axis_of_b_in_HSE06": "0.89 -0.06 0.46", "quadrupole_coupling_eQVzz/h_MHz": {"HSE06": -7.13, "DD-PBE0": -7.06, "r²SCAN": -6.47, "PBEsol": -5.61}, "η_in_HSE06": 0.04}, {"nucleus": "¹⁷O", "count": 1, "role": "the one with the most spin in HSE06", "place_Å": "1.55 -1.82 0.73", "neighbours": "2 Hf at 2.04 to 2.11 Å, 1 O at 2.09 Å and 1 La at 2.35 Å", "spin_on_each_atom": {"HSE06": 0.484, "DD-PBE0": 0.48, "r²SCAN": 0.457, "PBEsol": 0.414}, "spin_in_its_sphere_in_HSE06": {"s": 0.01, "p": 0.423}, "isotropic_a_MHz": {"HSE06": -57.5, "DD-PBE0": -54.1, "r²SCAN": -78.0, "PBEsol": -36.4}, "core's_part_of_a_in_HSE06_MHz": 69.1, "axial_b_MHz": {"HSE06": -80.4, "DD-PBE0": -79.7, "r²SCAN": -76.2, "PBEsol": -66.6}, "principal_values_in_HSE06_MHz": [-218, 23.6, 22.2], "axis_of_b_in_HSE06": "0.91 -0.17 0.38", "quadrupole_coupling_eQVzz/h_MHz": {"HSE06": -8.11, "DD-PBE0": -8.0, "r²SCAN": -7.32, "PBEsol": -6.27}, "η_in_HSE06": 0.31}, {"nucleus": "¹⁷⁷Hf", "count": 1, "place_Å": "1.84 -1.14 2.70", "from_the_nearest_atom_with_the_most_spin_Å": 2.11, "neighbours": "7 O at 2.01 to 2.32 Å", "spin_on_each_atom": {"HSE06": -0.013, "DD-PBE0": -0.013, "r²SCAN": -0.012, "PBEsol": -0.009}, "spin_in_its_sphere_in_HSE06": {"s": -0.001, "d": -0.013}, "isotropic_a_MHz": {"HSE06": -24.5, "DD-PBE0": -23.4, "r²SCAN": -20.3, "PBEsol": -15.6}, "axial_b_MHz": {"HSE06": 1.19, "DD-PBE0": 1.21, "r²SCAN": 1.25, "PBEsol": 1.45}, "principal_values_in_HSE06_MHz": [-26.8, -24.5, -22.1]}, {"nucleus": "¹⁷⁷Hf", "count": 1, "place_Å": "2.28 -3.49 -0.19", "from_the_nearest_atom_with_the_most_spin_Å": 2.04, "neighbours": "7 O at 2.02 to 2.46 Å", "spin_on_each_atom": {"HSE06": -0.014, "DD-PBE0": -0.013, "r²SCAN": -0.012, "PBEsol": -0.009}, "spin_in_its_sphere_in_HSE06": {"s": -0.001, "p": -0.001, "d": -0.013}, "isotropic_a_MHz": {"HSE06": -23.0, "DD-PBE0": -22.0, "r²SCAN": -19.3, "PBEsol": -14.9}, "axial_b_MHz": {"HSE06": -1.01, "DD-PBE0": -0.98, "r²SCAN": -0.86, "PBEsol": -0.72}, "principal_values_in_HSE06_MHz": [-25.0, -22.5, -21.5], "axis_of_b_in_HSE06": "0.28 0.53 0.80"}, {"nucleus": "¹⁷⁷Hf", "count": 1, "place_Å": "4.03 -3.83 3.01", "from_the_nearest_atom_with_the_most_spin_Å": 3.92, "neighbours": "7 O at 2.02 to 2.28 Å", "spin_on_each_atom": {"HSE06": 0.005, "DD-PBE0": 0.005, "r²SCAN": 0.004, "PBEsol": 0.006}, "spin_in_its_sphere_in_HSE06": {"p": 0.002, "d": 0.002}, "isotropic_a_MHz": {"HSE06": 4.01, "DD-PBE0": 3.97, "r²SCAN": 1.55, "PBEsol": 0.7}, "axial_b_MHz": {"HSE06": 3.29, "DD-PBE0": 3.33, "r²SCAN": 3.33, "PBEsol": 3.56}, "principal_values_in_HSE06_MHz": [10.6, 0.79, 0.67], "axis_of_b_in_HSE06": "0.09 -0.66 0.75"}, {"nucleus": "¹⁷⁷Hf", "count": 1, "place_Å": "4.44 -0.73 0.35", "from_the_nearest_atom_with_the_most_spin_Å": 3.11, "neighbours": "7 O at 2.03 to 2.23 Å", "spin_on_each_atom": {"HSE06": -0.004, "DD-PBE0": -0.004, "r²SCAN": -0.004, "PBEsol": -0.003}, "spin_in_its_sphere_in_HSE06": {"d": -0.004}, "isotropic_a_MHz": {"HSE06": -7.44, "DD-PBE0": -7.26, "r²SCAN": -7.75, "PBEsol": -6.84}, "axial_b_MHz": {"HSE06": -0.34, "DD-PBE0": -0.33, "r²SCAN": -0.36, "PBEsol": -0.26}, "principal_values_in_HSE06_MHz": [-8.11, -7.17, -7.03], "axis_of_b_in_HSE06": "0.53 0.68 -0.50"}], "agreement_between_methods": {"about": "Each is against HSE06. The overlap is 1 − Σ|s − s′|/Σ(|s| + |s′|) over all atoms, and is 1 where their spins are the same. The counts and the mean are over the shells above that have a principal value of 5 MHz or more in HSE06, and the mean is of the changes' sizes, in the principal value whose axis lies nearest to that of HSE06's largest. DD-PBE0 has nearly HSE06's share of exact exchange in this host, so their agreement is little test.", "DD-PBE0": {"overlap_of_the_atoms'_spins": 0.99, "shells_with_the_same_sign_of_a": "7 of 7", "same_strongest_shell": true, "mean_change_in_the_largest_principal_value_percent": 2}, "r²SCAN": {"overlap_of_the_atoms'_spins": 0.95, "shells_with_the_same_sign_of_a": "7 of 7", "same_strongest_shell": false, "mean_change_in_the_largest_principal_value_percent": 11}, "PBEsol": {"overlap_of_the_atoms'_spins": 0.87, "shells_with_the_same_sign_of_a": "7 of 7", "same_strongest_shell": false, "mean_change_in_the_largest_principal_value_percent": 22}}, "host_crystal": {"space_group": "P2_1/c", "primitive_cell_Å": ["5.1136 0.0000 -0.0068", "0.0000 5.1816 0.0000", "-0.8647 0.0000 5.2237"], "supercell_matrix": [[-1, 2, -1], [1, 2, 1], [2, -1, -1]], "nearest_image_Å": 12.4}, "run_times": ["a rough start in PBEsol or PBEsol+U, an HSE06 relaxation, and the couplings in HSE06 and then in the three other methods, in VASP (144 atoms): 10,626 s on 16 vCPUs (Intel Xeon)."]}